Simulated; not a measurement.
{"formula": "CsBiIn2Br6", "space_group": "R3", "property": "electric field gradients and quadrupole couplings", "method": {"name": "r²SCAN+rVV10", "program": "dft", "known_error": "In our tests on 74 crystals, 83 quadrupole couplings of various elements lay typically 10% from the measured ones, and within 25% four times in five, though small ones can be far off."}, "notes": ["The gradients are for atoms at rest. Vzz is the tensor's principal value of largest size. A coupling is the size of eQVzz/h, for the isotope's tabulated quadrupole moment Q (Stone, IAEA, INDC(NDS)-0833, 2021, and for Bi arXiv:2503.19488). A site's number counts its element's sites in the structure's order. The gradients are calculated with harder PAW data than usual, which can change the gradients at elements other than Bi by about a tenth.", "Spin–orbit coupling is left out, which can move the gradients at and beside Bi and In. In our tests it moved some heavy elements' by next to nothing, and Bi's in Bi₂Se₃ by over half.", "The remaining notes are on the crystal's structure and ground state.", "Without spin–orbit coupling, the gap in r²SCAN+rVV10 of a compound of Pb, Bi or Po can be far wider than the real one, as it is in PbTe and Bi₂Te₃.", "With spin–orbit coupling a gap in r²SCAN+rVV10 is usually too narrow, so it needn't be nearer the real one than the gap without."], "caution": "Some of these results are doubtful; see the notes after them.", "values": {"sites": {"Cs": {"Vzz_1e21_V_per_m2": 1.82, "asymmetry": 0.0, "isotope": "133Cs", "quadrupole_coupling_size_MHz": 0.151, "highest_NQR_line_MHz": 0.032}, "Bi": {"Vzz_1e21_V_per_m2": -0.6, "asymmetry": 0.0, "Vzz_axis": "along c", "isotope": "209Bi", "quadrupole_coupling_size_MHz": 6.1, "highest_NQR_line_MHz": 1.02}, "In1": {"Vzz_1e21_V_per_m2": -1.23, "asymmetry": 0.0, "isotope": "115In", "quadrupole_coupling_size_MHz": 23.0, "highest_NQR_line_MHz": 3.84}, "In2": {"Vzz_1e21_V_per_m2": -2.42, "asymmetry": 0.0, "isotope": "115In", "quadrupole_coupling_size_MHz": 45.2, "highest_NQR_line_MHz": 7.53}, "Br1": {"Vzz_1e21_V_per_m2": 27.0, "asymmetry": 0.28, "isotope": "79Br", "quadrupole_coupling_size_MHz": 202, "highest_NQR_line_MHz": 102}, "Br2": {"Vzz_1e21_V_per_m2": -14.0, "asymmetry": 0.84, "isotope": "79Br", "quadrupole_coupling_size_MHz": 104, "highest_NQR_line_MHz": 58.0}}}, "structure": {"cell": {"a": 7.888, "c": 22.164}, "sites": [["Cs", "3a", 0, 0, 0], ["Bi", "3a", 0, 0, 0.4806], ["In", "3a", 0, 0, 0.2957], ["In", "3a", 0, 0, 0.8184], ["Br", "9b", -0.0466, 0.2677, 0.5532], ["Br", "9b", 0.005, 0.5826, 0.066]], "relaxed_in": "r²SCAN+rVV10", "starting_structure": "a calculated one from the Alexandria database"}, "ground_state": {"method": "r²SCAN+rVV10", "program": "dft", "energy_above_hull_meV_per_atom": 134, "magnetic_order": "none"}, "notes_on_the_results": {"notes": ["By Löwdin's projections, Bi's p orbital along the axis of Vzz holds 0.67 electrons, and the two across it 0.67 each on average. These counts move charge from anions to cations, so they compare only between sites with like neighbours, and to about 0.03 electron. In our tests an imbalance of under 0.2 electron followed the gradient poorly.", "Where the asymmetry is near 1, Vzz's sign and axis say little."]}, "run_times": {"this_property": ["r²SCAN+rVV10 single point with electric field gradients (10 atoms, 100 k-points, 800 eV cutoff): 2.1 min on 4 vCPUs (Intel Xeon).", "r²SCAN+rVV10 single point (10 atoms, 100 k-points): 41 s on 4 vCPUs (Intel Xeon).", "Together these used 11 vCPU-minutes."]}}